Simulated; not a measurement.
{"formula": "KTl2SnBr6", "space_group": "P2_1/c", "property": "relaxed structure and formation energy", "method": {"name": "r²SCAN+rVV10", "program": "our DFT code"}, "notes": ["A learned potential took the relaxation's first steps, and DFT finished it. No distortion of lower symmetry was looked for, except any that an order of spins or orbitals brings, so the crystal may be unstable against one.", "The values with spin–orbit coupling rest on a further run, with no atom moved and the spins started along c. All the others leave it out. In our tests on six compounds, our DFT code and VASP differed by 0.01 eV per atom on average in the coupling's effect on the formation energy.", "The hull is built from a list of measured and predicted phases of these elements, in the same method. Most of those were relaxed by a learned potential and then loosely by DFT, which in a few left the potential's cell as it was.", "Without spin–orbit coupling, which lowers free atoms of Tl, Pb, Bi and Po, the cohesive energy is too high.", "A label such as Br1 counts that element's sites, in the structure's order.", "The formation energy is relative to bcc K, hcp Tl, grey Sn and solid Br₂.", "Our list of phases has no other structure of this formula, so none was compared.", "Its gap is called direct or indirect in the zone of the magnetic cell, which is twice as large as the crystal's primitive cell and folds its bands.", "r²SCAN+rVV10 can choose the wrong magnetic order, or give one to a crystal that really has none."], "caution": "Some of these results are doubtful; see the notes after them.", "structure": {"cell": {"a": 7.284, "b": 8.509, "c": 12.769, "beta": 121.14}, "sites": [["K", "2a", 0, 0, 0], ["Tl", "4e", 0.1973, 0.098, 0.7482], ["Sn", "2d", 0.5, 0, 0.5], ["Br", "4e", 0.131, 0.1595, 0.4523], ["Br", "4e", 0.2868, 0.713, 0.4286], ["Br", "4e", 0.4088, 0.0561, 0.2638]], "relaxed_in": "r²SCAN+rVV10", "before_relaxation": {"source": "a calculated one from the Alexandria database", "space_group": "P2_1/c", "cell": {"a": 7.724, "b": 8.619, "c": 13.315, "beta": 122.11}, "sites": [["K", "2a", 0, 0, 0], ["Tl", "4e", 0.2028, 0.0747, 0.7336], ["Sn", "2d", 0.5, 0, 0.5], ["Br", "4e", 0.1552, 0.168, 0.4595], ["Br", "4e", 0.2611, 0.7266, 0.4186], ["Br", "4e", 0.4007, 0.067, 0.2681]]}}, "values": {"formation_energy_eV_per_atom": -1.057, "energy_above_hull_meV_per_atom": 69, "cohesive_energy_eV_per_atom": 2.86, "band_gap_eV": 0.34, "gap_is_direct": true, "least_direct_gap_eV": 0.34, "density_g_per_cm3": 5.13, "volume_Å3_per_atom": 33.87, "magnetic_order": "antiferromagnetic", "kind_of_order_is_decided_in_this_method": false, "net_moment_μB_per_formula_unit": 0.0, "formation_energy_with_spin_orbit_eV_per_atom": -1.018, "band_gap_with_spin_orbit_eV": 0.33, "dimensions_of_bonding": 3, "is_polar": false, "nearest_neighbours_Å": {"Sn–Br": 2.77, "K–Br": 3.17, "Tl–Br": 3.23}, "neighbours": {"K": "6 Br (2 at 3.17, 2 at 3.21 and 2 at 3.23 Å) [KBr₆ octahedron, angles 81 to 99°]", "Tl": "7 Br at 3.23 to 3.59 Å [1 more Br at 4.01 Å]", "Sn": "6 Br (2 at 2.77 and 4 at 2.78 Å) [SnBr₆ octahedron]", "Br1": "1 Sn at 2.78 Å, 1 K at 3.21 Å and 3 Tl (1 at 3.28, 1 at 3.55 and 1 at 3.59 Å)", "Br2": "1 Sn at 2.78 Å, 1 K at 3.23 Å and 2 Tl at 3.34 and 3.45 Å", "Br3": "1 Sn at 2.77 Å, 1 K at 3.17 Å and 2 Tl at 3.23 and 3.28 Å"}, "lowest_mixture_of_other_formulas": [{"formula": "K2SnBr6", "space_group": "P2_1/c", "share_of_atoms": 0.45, "formation_energy_eV_per_atom": -1.362, "structure_is_from": "the Materials Project"}, {"formula": "Tl3SnBr5", "space_group": "P2_12_12_1", "share_of_atoms": 0.45, "formation_energy_eV_per_atom": -0.927, "structure_is_by_analogy": true}, {"formula": "TlBr", "space_group": "Pm-3m", "share_of_atoms": 0.1, "formation_energy_eV_per_atom": -0.954, "structure_is_from": "the Materials Project"}], "energy_above_that_mixture_meV_per_atom": 69}, "notes_on_the_results": {"notes": ["Through its 7 Br, Tl shares edges with 3 Tl and 3 Sn, and corners with 4 Tl and 1 Sn. Through its 6 Br, Sn shares edges with 6 Tl, and corners with 2 Tl. That count leaves out K.", "The magnetic order is undecided, since the lowest states are too close to rank with confidence. The spins lie 7.3 Å or more apart and hardly couple, so they would be paramagnetic at all but the lowest temperatures.", "The gap depends on the order: in r²SCAN+rVV10 and on the same k-points, another state, with a net moment of 1.0 μB per formula unit, has a gap that is 0.05 eV narrower.", "Spin–orbit coupling changes the gap by at most a third, and on average narrows the direct gaps by under a third of the least one, so the bands are taken not to be inverted by it. Its band edges weren't searched for again with spin–orbit coupling, so its gap with that may be too wide.", "In r²SCAN+rVV10, a gap as narrow as this crystal's is often half the real one, or less."], "on_the_method": {"known_error": "On compounds with a large volume per atom in our tests, it missed measured formation enthalpies by 0.06 eV per atom and volumes by 1.7% on average. Its competing phases and elements may have used any of our builds. Put on one zero, their energies agreed within 0.13 meV per atom in nine of ten, but about one magnetic run in fifty ended in another state."}}, "run_times": {"relaxation_and_ground_state": ["The learned potential PET-MAD, first guess at the structure, which DFT may not use (20 atoms): 20 s on 4 vCPUs (AMD EPYC).", "Our DFT code, r²SCAN+rVV10 single point, 9 runs (spin-polarised): from 12 s (20 atoms, 24 k-points, light settings) to 52 s (40 atoms, 12 k-points, light settings) on 16 vCPUs (Intel Xeon), summing to 3.3 min.", "Our DFT code, r²SCAN+rVV10 single point (20 atoms, 24 k-points, light settings): 17 s on 4 vCPUs (Intel Xeon).", "Our DFT code, r²SCAN+rVV10 relaxation, 4 runs (spin-polarised): from 33 s (20 atoms, 60 k-points, 2 steps) to 50 s (20 atoms, 24 k-points, 7 steps) on 16 vCPUs (Intel Xeon), summing to 2.7 min.", "Our DFT code, r²SCAN+rVV10 single point with band energies, 3 runs (40 atoms, spin-polarised): from 52 s (12 k-points, bands at 14 k-points) to 5.4 min (36 k-points, bands at 54 k-points) on 16 vCPUs (Intel Xeon), summing to 7.6 min.", "Our DFT code, r²SCAN+rVV10+SOC single point with band energies (40 atoms, 12 k-points, bands at 14 k-points): 2.9 min on 16 vCPUs (Intel Xeon).", "Together these used 4.5 vCPU-hours."]}}